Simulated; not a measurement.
{"material": "β-AlGaO₃/β-Ga₂O₃ on β-Al₀.₅Ga₁.₅O₃(−201)", "family": "junctions of β-Ga₂O₃'s alloys", "design": {"substrate": "beta-Al0.5Ga1.5O3", "face": "-201", "first": "beta-AlGaO3", "second": "beta-Ga2O3"}, "junction": "β-AlGaO₃/β-Ga₂O₃ on β-Al₀.₅Ga₁.₅O₃(−201)", "structure": "β-gallia", "substrate": "β-Al₀.₅Ga₁.₅O₃", "face": "(−201)", "method": {"program": "dft", "version": "0.2.0 for most permittivities and relaxations of superlattices", "settings": "PAW at 520 eV. Each layer is relaxed in r²SCAN as a strained bulk crystal. Its band edges are those of a dielectric-dependent hybrid, which is PBE0 with its share of exact exchange set once to the inverse of the layer's electronic permittivity in r²SCAN. r²SCAN adds the shifts from a finer k-mesh and from spin–orbit coupling. The potentials at the atoms of an r²SCAN superlattice line up the two layers, whose middles are held while the interfaces relax, and the barriers are the mean of its two interfaces'."}, "check_against_measurements": {"summary": "The barrier for electrons was compared with 10 measured junctions of β-(Al,Ga)₂O₃ on β-Ga₂O₃ (Bhuiyan et al., 2020, 2021 and 2023; Wakabayashi et al., 2018), each a valence offset from photoemission plus measured gaps, with up to 52% Al, which was rounded to eighths. Its mean error was 0.07 eV in a value and 0.12 eV in a change between two junctions, but nine of the ten come from one laboratory and are uncertain by 0.15 to 0.2 eV, and four are on (100), which isn't offered here since its calculated value depends by up to 0.2 eV on where the alloy's cell is cut. The barrier for holes, on which the type of alignment rests, failed its check, and the face's effect, alloys with In or more Al, other substrates and the gaps are unchecked.", "properties": {"barrier for electrons": {"bar": "met", "least_change_taken_as_resolved": "0.2 eV"}}, "failed": {"barrier for holes": "an error in a change of 0.133 eV, against a bar of 0.06 and 0.125 for predicting no change"}}, "warnings": "An alloy is one small ordered cell, the interfaces are undoped, and the atoms don't vibrate. Whether a layer could be grown, or would relax its strain, separate or take another structure, is untested.", "definitions": "The barrier for electrons is the second layer's conduction edge less the first's, and that for holes is the first's valence edge less the second's. Of the four methods, the last is the result, and the only one that the check against measurements speaks of. The substrate only sets the lattice in the plane. Strain is positive under tension, against a lattice that in an alloy is interpolated linearly between calculated ones.", "barriers_from_the_first_layer_into_the_second_eV": {"r²SCAN": {"electrons": -0.788, "holes": 0.03}, "HSE06": {"electrons": -0.739, "holes": 0.018}, "dielectric-dependent hybrid": {"electrons": -0.866, "holes": -0.196}, "that hybrid with spin–orbit coupling": {"electrons": -0.866, "holes": -0.196}}, "calculated_alignment": "straddling (type I)", "layers": [{"material": "β-AlGaO₃", "is_an_ordered_model_of_an_alloy": true, "strains_along_the_cell_vectors_in_the_plane_percent": [0.94, 1.11], "principal_strains_in_the_plane_percent": [0.94, 1.11], "strain_along_the_growth_percent": -0.8, "mean_bonds_A": {"Al–O": 1.943, "Ga–O in tetrahedra": 1.848}, "electronic_permittivity_r2scan": 3.36, "share_of_exact_exchange": 0.298, "orbitals_of_the_edges_r2scan": {"valence": {"O 2p": 0.979, "Ga 4p": 0.008}, "conduction": {"O 2s": 0.309, "O 2p": 0.056, "Al 3s": 0.206, "Ga 4s": 0.424}}, "gap_eV": {"r²SCAN": 3.861, "HSE06": 4.988, "dielectric-dependent hybrid": 6.225, "that hybrid with spin–orbit coupling": 6.225}, "structure_before_relaxing_A": {"symbols": ["O", "O", "O", "O", "O", "O", "O", "O", "O", "O", "O", "O", "Al", "Al", "Al", "Al", "Ga", "Ga", "Ga", "Ga"], "cell": [[14.598322, 0.0, 0.0], [0.0, 3.007, 0.0], [3.3504, 0.0, 4.585538]], "positions": [[3.252547, 0.0, 0.995062], [10.551708, 1.5035, 0.995062], [12.926687, 0.0, 1.008818], [5.627526, 1.5035, 1.008818], [8.128624, 0.0, 1.215168], [15.427785, 1.5035, 1.215168], [9.820098, 0.0, 3.37037], [2.520937, 1.5035, 3.37037], [5.022035, 0.0, 3.57672], [12.321196, 1.5035, 3.57672], [14.696176, 0.0, 3.590476], [7.397015, 1.5035, 3.590476], [4.983532, 0.0, 0.027513], [12.282693, 1.5035, 0.027513], [12.96519, 0.0, 4.558025], [5.666029, 1.5035, 4.558025], [14.574377, 0.0, 1.765432], [7.275216, 1.5035, 1.765432], [3.374345, 0.0, 2.820106], [10.673506, 1.5035, 2.820106]]}, "structure_after_relaxing_A": {"symbols": ["O", "O", "O", "O", "O", "O", "O", "O", "O", "O", "O", "O", "Al", "Al", "Al", "Al", "Ga", "Ga", "Ga", "Ga"], "cell": [[14.598322, 0.0, 0.0], [0.0, 3.007, 0.0], [3.418904, 0.0, 4.57688]], "positions": [[3.287541, -0.0, 0.971517], [10.586702, 1.5035, 0.971517], [12.92824, -0.0, 0.960839], [5.629079, 1.5035, 0.960839], [8.19421, -0.0, 1.172002], [15.493371, 1.5035, 1.172002], [9.823016, 0.0, 3.404878], [2.523855, 1.5035, 3.404878], [5.088986, 0.0, 3.616041], [12.388147, 1.5035, 3.616041], [14.729685, -0.0, 3.605362], [7.430524, 1.5035, 3.605362], [4.963296, -0.0, 0.013621], [12.262457, 1.5035, 0.013621], [13.05393, -0.0, 4.563259], [5.754769, 1.5035, 4.563259], [14.593351, -0.0, 1.737462], [7.29419, 1.5035, 1.737462], [3.423875, -0.0, 2.839418], [10.723036, 1.5035, 2.839418]]}}, {"material": "β-Ga₂O₃", "is_an_ordered_model_of_an_alloy": false, "strains_along_the_cell_vectors_in_the_plane_percent": [-0.94, -1.05], "principal_strains_in_the_plane_percent": [-1.05, -0.94], "strain_along_the_growth_percent": 0.78, "mean_bonds_A": {"Ga–O": 1.989, "Ga–O in tetrahedra": 1.839}, "electronic_permittivity_r2scan": 3.75, "share_of_exact_exchange": 0.266, "orbitals_of_the_edges_r2scan": {"valence": {"O 2p": 0.987, "Ga 3d": 0.007}, "conduction": {"O 2s": 0.321, "O 2p": 0.009, "Ga 4s": 0.655, "Ga 4p": 0.015}}, "gap_eV": {"r²SCAN": 3.104, "HSE06": 4.267, "dielectric-dependent hybrid": 5.163, "that hybrid with spin–orbit coupling": 5.163}, "structure_before_relaxing_A": {"symbols": ["O", "O", "O", "O", "O", "O", "O", "O", "O", "O", "O", "O", "Ga", "Ga", "Ga", "Ga", "Ga", "Ga", "Ga", "Ga"], "cell": [[14.598322, 0.0, 0.0], [0.0, 3.007, 0.0], [3.447268, 0.0, 4.718969]], "positions": [[3.273567, 0.0, 1.024016], [10.572728, 1.5035, 1.024016], [12.947998, 0.0, 1.038173], [5.648837, 1.5035, 1.038173], [8.154294, 0.0, 1.250527], [15.453455, 1.5035, 1.250527], [9.891296, 0.0, 3.468442], [2.592135, 1.5035, 3.468442], [5.097592, 0.0, 3.680796], [12.396753, 1.5035, 3.680796], [14.772023, 0.0, 3.694953], [7.472862, 1.5035, 3.694953], [4.984113, 0.0, 0.028314], [12.283274, 1.5035, 0.028314], [13.061476, 0.0, 4.690655], [5.762315, 1.5035, 4.690655], [14.611671, 0.0, 1.816803], [7.31251, 1.5035, 1.816803], [3.433919, 0.0, 2.902166], [10.73308, 1.5035, 2.902166]]}, "structure_after_relaxing_A": {"symbols": ["O", "O", "O", "O", "O", "O", "O", "O", "O", "O", "O", "O", "Ga", "Ga", "Ga", "Ga", "Ga", "Ga", "Ga", "Ga"], "cell": [[14.598322, 0.0, 0.0], [0.0, 3.007, 0.0], [3.398147, 0.0, 4.727238]], "positions": [[3.260179, 0.0, 1.021296], [10.55934, 1.5035, 1.021296], [12.935562, -0.0, 1.048458], [5.636401, 1.5035, 1.048458], [8.139055, -0.0, 1.249343], [15.438216, 1.5035, 1.249343], [9.857414, 0.0, 3.477895], [2.558253, 1.5035, 3.477895], [5.060907, 0.0, 3.67878], [12.360068, 1.5035, 3.67878], [14.73629, 0.0, 3.705942], [7.437129, 1.5035, 3.705942], [4.998189, 0.0, 0.011187], [12.29735, 1.5035, 0.011187], [12.99828, 0.0, 4.716051], [5.699119, 1.5035, 4.716051], [14.580977, 0.0, 1.84871], [7.281816, 1.5035, 1.84871], [3.415491, -0.0, 2.878528], [10.714652, 1.5035, 2.878528]]}}], "superlattice": {"thicknesses_A": {"β-AlGaO₃": 13.7, "β-Ga₂O₃": 14.2}, "atoms_held": [1, 4, 7, 10, 13, 16, 19, 22, 25, 28, 31, 34, 37, 40, 43, 46, 49, 52, 55, 58, 61, 64, 67, 70, 73, 76, 79, 82, 85, 88, 91, 94, 97, 100, 103, 106, 109, 112, 115, 118], "structure_before_relaxing_A": {"symbols": ["O", "O", "O", "O", "O", "O", "O", "O", "O", "O", "O", "O", "O", "O", "O", "O", "O", "O", "O", "O", "O", "O", "O", "O", "O", "O", "O", "O", "O", "O", "O", "O", "O", "O", "O", "O", "Al", "Al", "Al", "Al", "Al", "Al", "Al", "Al", "Al", "Al", "Al", "Al", "Ga", "Ga", "Ga", "Ga", "Ga", "Ga", "Ga", "Ga", "Ga", "Ga", "Ga", "Ga", "O", "O", "O", "O", "O", "O", "O", "O", "O", "O", "O", "O", "O", "O", "O", "O", "O", "O", "O", "O", "O", "O", "O", "O", "O", "O", "O", "O", "O", "O", "O", "O", "O", "O", "O", "O", "Ga", "Ga", "Ga", "Ga", "Ga", "Ga", "Ga", "Ga", "Ga", "Ga", "Ga", "Ga", "Ga", "Ga", "Ga", "Ga", "Ga", "Ga", "Ga", "Ga", "Ga", "Ga", "Ga", "Ga"], "cell": [[14.598322, 0.0, 0.0], [0.0, 3.007, 0.0], [5.852831, 0.0, 27.912354]], "positions": [[3.287541, 0.0, 0.971517], [6.706445, 0.0, 5.548397], [10.125349, 0.0, 10.125277], [10.586702, 1.5035, 0.971517], [14.005606, 1.5035, 5.548397], [2.826188, 1.5035, 10.125277], [12.92824, 0.0, 0.960839], [1.748822, 0.0, 5.537719], [5.167726, 0.0, 10.114599], [5.629079, 1.5035, 0.960839], [9.047983, 1.5035, 5.537719], [12.466887, 1.5035, 10.114599], [8.19421, 0.0, 1.172002], [11.613114, 0.0, 5.748882], [15.032018, 0.0, 10.325762], [0.895049, 1.5035, 1.172002], [4.313953, 1.5035, 5.748882], [7.732857, 1.5035, 10.325762], [9.823016, 0.0, 3.404878], [13.24192, 0.0, 7.981758], [16.660824, 0.0, 12.558638], [2.523855, 1.5035, 3.404878], [5.942759, 1.5035, 7.981758], [9.361663, 1.5035, 12.558638], [5.088986, 0.0, 3.616041], [8.50789, 0.0, 8.192921], [11.926794, 0.0, 12.769801], [12.388147, 1.5035, 3.616041], [15.807051, 1.5035, 8.192921], [4.627633, 1.5035, 12.769801], [14.729685, 0.0, 3.605362], [3.550267, 0.0, 8.182242], [6.969171, 0.0, 12.759122], [7.430524, 1.5035, 3.605362], [10.849428, 1.5035, 8.182242], [14.268332, 1.5035, 12.759122], [4.963296, 0.0, 0.013621], [8.3822, 0.0, 4.590501], [11.801104, 0.0, 9.167381], [12.262457, 1.5035, 0.013621], [1.083039, 1.5035, 4.590501], [4.501943, 1.5035, 9.167381], [13.05393, 0.0, 4.563259], [16.472834, 0.0, 9.140139], [5.293416, 0.0, 13.717019], [5.754769, 1.5035, 4.563259], [9.173673, 1.5035, 9.140139], [12.592577, 1.5035, 13.717019], [14.593351, 0.0, 1.737462], [3.413933, 0.0, 6.314342], [6.832837, 0.0, 10.891222], [7.29419, 1.5035, 1.737462], [10.713094, 1.5035, 6.314342], [14.131998, 1.5035, 10.891222], [3.423875, 0.0, 2.839418], [6.842779, 0.0, 7.416298], [10.261683, 0.0, 11.993178], [10.723036, 1.5035, 2.839418], [14.14194, 1.5035, 7.416298], [2.962522, 1.5035, 11.993178], [13.516891, 0.0, 14.751936], [16.915038, 0.0, 19.479174], [5.714863, 0.0, 24.206412], [6.21773, 1.5035, 14.751936], [9.615877, 1.5035, 19.479174], [13.014024, 1.5035, 24.206412], [8.593952, 0.0, 14.779098], [11.992099, 0.0, 19.506336], [15.390246, 0.0, 24.233574], [15.893113, 1.5035, 14.779098], [4.692938, 1.5035, 19.506336], [8.091085, 1.5035, 24.233574], [3.797445, 0.0, 14.979983], [7.195592, 0.0, 19.707221], [10.593739, 0.0, 24.434459], [11.096606, 1.5035, 14.979983], [14.494753, 1.5035, 19.707221], [17.8929, 1.5035, 24.434459], [5.515804, 0.0, 17.208535], [8.913951, 0.0, 21.935773], [12.312098, 0.0, 26.663011], [12.814965, 1.5035, 17.208535], [16.213112, 1.5035, 21.935773], [19.611259, 1.5035, 26.663011], [15.317619, 0.0, 17.40942], [18.715766, 0.0, 22.136658], [7.515591, 0.0, 26.863896], [8.018458, 1.5035, 17.40942], [11.416605, 1.5035, 22.136658], [14.814752, 1.5035, 26.863896], [10.39468, 0.0, 17.436582], [13.792827, 0.0, 22.16382], [17.190974, 0.0, 26.891058], [17.693841, 1.5035, 17.436582], [6.493666, 1.5035, 22.16382], [9.891813, 1.5035, 26.891058], [15.254901, 0.0, 13.741827], [4.054726, 0.0, 18.469065], [7.452873, 0.0, 23.196303], [7.95574, 1.5035, 13.741827], [11.353887, 1.5035, 18.469065], [14.752034, 1.5035, 23.196303], [8.65667, 0.0, 18.446691], [12.054817, 0.0, 23.173929], [15.452964, 0.0, 27.901167], [15.955831, 1.5035, 18.446691], [19.353978, 1.5035, 23.173929], [8.153803, 1.5035, 27.901167], [10.239367, 0.0, 15.57935], [13.637514, 0.0, 20.306588], [17.035661, 0.0, 25.033826], [17.538528, 1.5035, 15.57935], [6.338353, 1.5035, 20.306588], [9.7365, 1.5035, 25.033826], [13.672203, 0.0, 16.609168], [17.07035, 0.0, 21.336406], [5.870175, 0.0, 26.063644], [6.373042, 1.5035, 16.609168], [9.771189, 1.5035, 21.336406], [13.169336, 1.5035, 26.063644]]}, "structure_after_relaxing_A": {"symbols": ["O", "O", "O", "O", "O", "O", "O", "O", "O", "O", "O", "O", "O", "O", "O", "O", "O", "O", "O", "O", "O", "O", "O", "O", "O", "O", "O", "O", "O", "O", "O", "O", "O", "O", "O", "O", "Al", "Al", "Al", "Al", "Al", "Al", "Al", "Al", "Al", "Al", "Al", "Al", "Ga", "Ga", "Ga", "Ga", "Ga", "Ga", "Ga", "Ga", "Ga", "Ga", "Ga", "Ga", "O", "O", "O", "O", "O", "O", "O", "O", "O", "O", "O", "O", "O", "O", "O", "O", "O", "O", "O", "O", "O", "O", "O", "O", "O", "O", "O", "O", "O", "O", "O", "O", "O", "O", "O", "O", "Ga", "Ga", "Ga", "Ga", "Ga", "Ga", "Ga", "Ga", "Ga", "Ga", "Ga", "Ga", "Ga", "Ga", "Ga", "Ga", "Ga", "Ga", "Ga", "Ga", "Ga", "Ga", "Ga", "Ga"], "cell": [[14.598322, 0.0, 0.0], [0.0, 3.007, 0.0], [5.852831, 0.0, 27.912354]], "positions": [[3.328365, 0.0, 0.960318], [6.706445, 0.0, 5.548397], [10.12885, 0.0, 10.119324], [10.627526, 1.5035, 0.960318], [14.005606, 1.5035, 5.548397], [2.829689, 1.5035, 10.119324], [12.933275, 0.0, 0.923904], [1.748822, 0.0, 5.537719], [5.166362, -0.0, 10.118531], [5.634114, 1.5035, 0.923904], [9.047983, 1.5035, 5.537719], [12.465523, 1.5035, 10.118531], [8.151545, -0.0, 1.186457], [11.613114, 0.0, 5.748882], [15.032439, -0.0, 10.33368], [0.852384, 1.5035, 1.186457], [4.313953, 1.5035, 5.748882], [7.733278, 1.5035, 10.33368], [9.822595, 0.0, 3.39696], [13.24192, 0.0, 7.981758], [16.703489, 0.0, 12.544183], [2.523434, 1.5035, 3.39696], [5.942759, 1.5035, 7.981758], [9.404328, 1.5035, 12.544183], [5.09035, 0.0, 3.612109], [8.50789, 0.0, 8.192921], [11.921759, -0.0, 12.806736], [12.389511, 1.5035, 3.612109], [15.807051, 1.5035, 8.192921], [4.622598, 1.5035, 12.806736], [14.726184, -0.0, 3.611316], [3.550267, 0.0, 8.182242], [6.928347, -0.0, 12.770322], [7.427023, 1.5035, 3.611316], [10.849428, 1.5035, 8.182242], [14.227508, 1.5035, 12.770322], [4.988151, 0.0, -0.031328], [8.3822, 0.0, 4.590501], [11.802199, 0.0, 9.165273], [12.287312, 1.5035, -0.031328], [1.083039, 1.5035, 4.590501], [4.503038, 1.5035, 9.165273], [13.052835, -0.0, 4.565367], [16.472834, 0.0, 9.140139], [5.268561, -0.0, 13.761968], [5.753674, 1.5035, 4.565367], [9.173673, 1.5035, 9.140139], [12.567722, 1.5035, 13.761968], [14.563442, -0.0, 1.748406], [3.413933, 0.0, 6.314342], [6.831007, -0.0, 10.90338], [7.264281, 1.5035, 1.748406], [10.713094, 1.5035, 6.314342], [14.130168, 1.5035, 10.90338], [3.425704, 0.0, 2.82726], [6.842779, 0.0, 7.416298], [10.291592, 0.0, 11.982234], [10.724865, 1.5035, 2.82726], [14.14194, 1.5035, 7.416298], [2.992431, 1.5035, 11.982234], [13.479725, -0.0, 14.761846], [16.915038, 0.0, 19.479174], [5.710305, -0.0, 24.213922], [6.180564, 1.5035, 14.761846], [9.615877, 1.5035, 19.479174], [13.009466, 1.5035, 24.213922], [8.595321, -0.0, 14.812025], [11.992099, 0.0, 19.506336], [15.391332, 0.0, 24.229743], [15.894482, 1.5035, 14.812025], [4.692938, 1.5035, 19.506336], [8.092171, 1.5035, 24.229743], [3.841419, 0.0, 14.965328], [7.195592, 0.0, 19.707221], [10.59247, 0.0, 24.426889], [11.14058, 1.5035, 14.965328], [14.494753, 1.5035, 19.707221], [17.891631, 1.5035, 24.426889], [5.517073, -0.0, 17.216105], [8.913951, 0.0, 21.935773], [12.268124, -0.0, 26.677665], [12.816234, 1.5035, 17.216105], [16.213112, 1.5035, 21.935773], [19.567285, 1.5035, 26.677665], [15.316533, -0.0, 17.413251], [18.715766, 0.0, 22.136658], [7.514222, 0.0, 26.830969], [8.017372, 1.5035, 17.413251], [11.416605, 1.5035, 22.136658], [14.813383, 1.5035, 26.830969], [10.399238, 0.0, 17.429071], [13.792827, 0.0, 22.16382], [17.22814, 0.0, 26.881148], [17.698399, 1.5035, 17.429071], [6.493666, 1.5035, 22.16382], [9.928979, 1.5035, 26.881148], [15.231322, -0.0, 13.7857], [4.054726, 0.0, 18.469065], [7.451708, -0.0, 23.198589], [7.932161, 1.5035, 13.7857], [11.353887, 1.5035, 18.469065], [14.750869, 1.5035, 23.198589], [8.657835, 0.0, 18.444405], [12.054817, 0.0, 23.173929], [15.476542, 0.0, 27.857294], [15.956996, 1.5035, 18.444405], [19.353978, 1.5035, 23.173929], [8.177381, 1.5035, 27.857294], [10.271064, 0.0, 15.567433], [13.637514, 0.0, 20.306588], [17.037096, 0.0, 25.024205], [17.570225, 1.5035, 15.567433], [6.338353, 1.5035, 20.306588], [9.737935, 1.5035, 25.024205], [13.670769, -0.0, 16.618789], [17.07035, 0.0, 21.336406], [5.838479, -0.0, 26.075561], [6.371608, 1.5035, 16.618789], [9.771189, 1.5035, 21.336406], [13.13764, 1.5035, 26.075561]]}}, "run_times": ["r²SCAN relaxation of a strained layer in the DFT code, 2 runs (20 atoms): 25 to 33 s each on 16 vCPUs (Intel Xeon).", "r²SCAN bands and permittivity of a strained layer in the DFT code, 2 runs (20 atoms): 44 to 75 s each on 16 vCPUs (AMD EPYC).", "r²SCAN, HSE06, dielectric-dependent hybrid and spin–orbit levels of a strained layer in the DFT code, 2 runs (20 atoms): 32 to 82 s each on 16 vCPUs (AMD EPYC, Intel Xeon).", "r²SCAN relaxation of the superlattice (120 atoms): 47 s on 16 vCPUs (AMD EPYC)."]}